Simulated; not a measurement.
{"formula": "Sr2YPd4Sb3", "space_group": "P-4m2", "property": "electric field gradients and quadrupole couplings", "method": {"name": "r²SCAN", "program": "our DFT code", "known_error": "In our tests on 74 crystals, 83 quadrupole couplings of various elements lay typically 10% from the measured ones, and within 25% four times in five, though small ones can be far off."}, "notes": ["The gradients are for atoms at rest. Vzz is the tensor's principal value of largest size. A coupling is the size of eQVzz/h, for the isotope's tabulated quadrupole moment Q (Stone, IAEA, INDC(NDS)-0833, 2021). A site's number counts its element's sites in the structure's order.", "Spin–orbit coupling is left out, which can move the gradients at and beside Sb. In our tests it moved some heavy elements' by next to nothing, and Bi's in Bi₂Se₃ by over half."], "caution": "Some of these results are doubtful; see the notes after them.", "values": {"sites": {"Sr": {"Vzz_1e21_V_per_m2": 2.33, "asymmetry": 0.71, "isotope": "87Sr", "quadrupole_coupling_size_MHz": 17.2, "highest_NQR_line_MHz": 2.74}, "Y": {"Vzz_1e21_V_per_m2": 7.51, "asymmetry": 0.0}, "Pd1": {"Vzz_1e21_V_per_m2": 1.42, "asymmetry": 0.0, "isotope": "105Pd", "quadrupole_coupling_size_MHz": 22.6, "highest_NQR_line_MHz": 6.79}, "Pd2": {"Vzz_1e21_V_per_m2": 1.82, "asymmetry": 0.0, "isotope": "105Pd", "quadrupole_coupling_size_MHz": 29.0, "highest_NQR_line_MHz": 8.7}, "Pd3": {"Vzz_1e21_V_per_m2": 16.0, "asymmetry": 0.07, "isotope": "105Pd", "quadrupole_coupling_size_MHz": 255, "highest_NQR_line_MHz": 76.4}, "Sb1": {"Vzz_1e21_V_per_m2": 13.1, "asymmetry": 0.0, "Vzz_axis": "along c", "isotope": "121Sb", "quadrupole_coupling_size_MHz": 172, "highest_NQR_line_MHz": 51.5}, "Sb2": {"Vzz_1e21_V_per_m2": -1.98, "asymmetry": 0.18, "Vzz_axis": "at right angles to c", "isotope": "121Sb", "quadrupole_coupling_size_MHz": 25.9, "highest_NQR_line_MHz": 7.73}}}, "structure": {"cell": {"a": 4.565, "c": 11.488}, "sites": [["Sr", "2g", 0, 0.5, 0.2768], ["Y", "1a", 0, 0, 0], ["Pd", "1c", 0.5, 0.5, 0.5], ["Pd", "1d", 0, 0, 0.5], ["Pd", "2g", 0, 0.5, 0.8553], ["Sb", "1b", 0.5, 0.5, 0], ["Sb", "2g", 0, 0.5, 0.6255]], "relaxed_in": "r²SCAN", "starting_structure": "a calculated one from the Alexandria database"}, "ground_state": {"method": "r²SCAN", "program": "our DFT code", "energy_above_hull_meV_per_atom": 92, "magnetic_order": "none"}, "notes_on_the_results": {"notes": ["By Löwdin's projections, Sb1's p orbital along the axis of Vzz holds 1.20 electrons, and the two across it 1.29 each on average; Sb2's p orbital along the axis of Vzz holds 1.22 electrons, and the two across it 1.19 each on average. These counts move charge from anions to cations, so they compare only between sites with like neighbours, and to about 0.03 electron. In our tests an imbalance of under 0.2 electron followed the gradient poorly.", "The gradient at Pd1, Pd2 and Pd3 is what is left of large parts that cancel. In our repeats of gradients over 0.3 × 10²¹ V/m² that passed our other checks, our DFT code's and VASP's sizes differed by over a quarter at 3 of 36 sites of Pd and 12 of 55 of Pt.", "At Sr, Y, Pd1, Pd2 and Pd3, a coarser mesh of k-points may change the gradient by up to a quarter, or by 0.04 × 10²¹ V/m² where it is small."]}, "run_times": {"this_property": ["Our DFT code, r²SCAN single point with electric field gradients (10 atoms, 1,620 k-points): 21 s on 16 vCPUs (AMD EPYC).", "Our DFT code, r²SCAN single point with electric field gradients (10 atoms, 768 k-points): 68 s on 4 vCPUs (Intel Xeon).", "Our DFT code, r²SCAN single point (10 atoms, 384 k-points): 65 s on 4 vCPUs (Intel Xeon).", "Together these used 14 vCPU-minutes."]}}